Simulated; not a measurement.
{"formula": "KBaLaBr6", "space_group": "P-31c", "property": "effective masses", "method": {"name": "r²SCAN+rVV10 without spin–orbit coupling or phonons, as the bare bands' conductivity masses, averaged over each edge's carriers at 300 K", "program": "The DFT code and BoltzTraP2 26.3.1"}, "notes": ["A carrier's mass is the harmonic mean over directions.", "The distance to the next band is the least at one k-point, among the states within 0.1 eV of the edge.", "A density-of-states mass gives the effective density of states at 300 K, and can lie under the conductivity mass where a band isn't parabolic.", "Values are capped at 50 mₑ. A heavier mass is only rough, and the interpolation's noise can make it far too light.", "The remaining notes are on the crystal's structure and ground state.", "The gap of a halide in r²SCAN+rVV10 is typically 25 to 35% too narrow, by our tests."], "caution": "Some of these results are doubtful; see the notes after them.", "values": {"electron_mass_mₑ": "over 50", "electron_masses_by_direction_mₑ": {"in the ab plane": "over 50", "along c": "over 50"}, "electron_density_of_states_mass_mₑ": 37, "effective_density_of_conduction_states_at_300_K_per_cm3": 5.6e+21, "conduction_bottom_at": "M", "distance_to_the_next_conduction_band_eV": 0.0, "hole_mass_mₑ": 4.0, "hole_masses_by_direction_mₑ": {"in the ab plane": 9.6, "along c": 1.9}, "hole_density_of_states_mass_mₑ": 4.9, "effective_density_of_valence_states_at_300_K_per_cm3": 2.7e+20, "valence_top_at": "Γ", "distance_to_the_next_valence_band_eV": 0.0}, "structure": {"cell": {"a": 7.941, "c": 13.201}, "sites": [["K", "2c", "1/3", "2/3", 0.25], ["Ba", "2b", 0, 0, 0], ["La", "2d", "2/3", "1/3", 0.25], ["Br", "12i", 0.0273, 0.3609, 0.6243]], "relaxed_in": "r²SCAN+rVV10", "starting_structure": "a calculated one from the Alexandria database"}, "ground_state": {"method": "r²SCAN+rVV10", "program": "dft", "energy_above_hull_meV_per_atom": 108, "magnetic_order": "none"}, "notes_on_the_results": {"notes": ["Electrons, whose edge lies at M: 790 mₑ in the ab plane and 570 along c, with a harmonic mean of 700. Their density-of-states mass, with all bands and valleys, is 37.0 mₑ. At the edge's own wavevector, the next band lies 0.01 eV higher. Among the states within 0.1 eV of the edge, that vertical distance falls to zero."], "on_the_method": {"known_error": "We have no test on bands as narrow as its electrons' and holes', whose masses depend strongly on the functional, and whose real carriers often hop as small polarons."}}, "run_times": {"this_property": ["r²SCAN+rVV10 single point with band energies, 6 runs (18 atoms, 18 k-points): from 7 s (bands at 13 k-points) to 77 s (bands at 320 k-points) on 16 vCPUs (Intel Xeon), summing to 3.5 min.", "BoltzTraP2, band interpolation and Boltzmann transport (18 atoms, 25 bands, 359 irreducible k-points): 10 s on 4 vCPUs (AMD EPYC).", "Together these used 57 vCPU-minutes."]}}